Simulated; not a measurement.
{"formula": "Bi2Ga4O9", "space_group": "Pbam", "property": "vacancy", "of": {"defect": "Ga vacancy", "charge": 0}, "method": {"name": "r²SCAN supercell, relaxed in a fixed cell", "program": "dft", "known_error": "In 25 pure metals the vacancy's energy was 0.3 eV from the measured one on average and up to 1.1 eV off, and five vacancies other than O's in compounds with a gap were 0.2 to 1.1 eV too low; no alloy or metallic compound was checked, and of magnetic compounds only two oxides, whose O vacancies were 0.3 and 0.9 eV too high."}, "notes": ["Only the neutral defect was calculated, though in a crystal with a gap a charged one may cost less.", "An element's sites are numbered in the order in which the structure lists them.", "The values leave out spin–orbit coupling.", "The remaining notes are on the crystal's structure and ground state.", "With spin–orbit coupling a gap in r²SCAN is usually too narrow, so it needn't be nearer the real one than the gap without."], "caution": "The crystal's structure or ground state is in some doubt; see the notes after the results.", "structure": {"cell": {"a": 7.965, "b": 8.311, "c": 5.906}, "sites": [["Bi", "4g", 0.1748, 0.3297, 0], ["Ga", "4e", 0, 0, 0.2582], ["Ga", "4h", 0.1492, 0.6632, 0.5], ["O", "2d", 0, 0.5, 0.5], ["O", "4g", 0.1473, 0.0685, 0], ["O", "4h", 0.1321, 0.0927, 0.5], ["O", "8i", 0.1301, 0.7929, 0.2433]], "relaxed_in": "r²SCAN", "starting_structure": "a calculated one from the Materials Project"}, "values": {"formation_energy_with_its_atom_put_in_its_element_eV": null, "element_as": null, "change_of_net_moment_muB": null}, "ground_state": {"method": "r²SCAN", "program": "dft", "energy_above_hull_meV_per_atom": 0, "magnetic_order": "none"}, "notes_on_the_results": {"notes": ["Its energy isn't settled. Of the 78 atoms over 5.3 Å away, it moves 1 by more than the 0.5 Å that is allowed. The largest such move is O's 0.53 Å, so the supercell may be too small for it, or the crystal unstable. In a supercell of 120 atoms that repeats every 11.8 Å, the calculation gave 8.00 eV for the vacancy on Ga2, against α-Ga (space group Cmce). The vacancy is set against the supercell relaxed without it, which lies 0.02 eV under the undistorted crystal. The cell's net moment changed by 1.00 μB. A lone vacancy's energy in this crystal may be very different, so nothing here counts as a value. A learned potential (PET-OMat) finds the crystal itself ready to distort, as DFT does, so DFT started from the undistorted crystal. There was no general search for other minima, and one may be lower. Eight further starting structures for DFT had a new bond between two of the vacancy's anions. One of those gave the lowest form. Its lead over the other forms may include the crystal's own gain.", "The remaining notes are on the crystal's structure and ground state.", "The crystal's relaxation began in space group Pnma with 60 atoms in the primitive cell, and ended within 0.03 Å of the higher symmetry of space group Pbam.", "The ground state's band edges weren't searched for again with spin–orbit coupling, so its gap with that may be too wide.", "Without spin–orbit coupling, a wide gap in r²SCAN of an oxide of Bi is typically within about 10% of the measured edge of absorption."]}, "run_times": {"this_property": ["The learned potential PET-OMat, relaxations of a supercell with a vacancy (119 atoms, 2 defect positions): 98 s on 16 vCPUs (Intel Xeon).", "r²SCAN relaxation in a fixed cell, 21 runs (4 k-points): from 69 s (120 atoms, 7 steps) to 3.8 min (119 atoms, spin-polarised, 11 steps) on 16 vCPUs (AMD EPYC), summing to 51 min.", "r²SCAN single point, 24 runs: from 54 s (119 atoms, 4 k-points, spin-polarised) to 3.3 min (119 atoms, 16 k-points, spin-polarised) on 16 vCPUs, summing to 31 min.", "r²SCAN single point (30 atoms, 64 k-points): 37 s on 4 vCPUs (AMD EPYC).", "Together these used 23 vCPU-hours.", "Its runs, timed or not, include those on the perfect crystal, but not any shared ones behind its element's energy."]}}